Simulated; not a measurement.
{"formula": "NiO2", "space_group": "P-3m1", "property": "band gap's change with temperature", "method": {"name": "the non-adiabatic theory of Allen, Heine and Cardona, with r²SCAN's electrons and harmonic phonons from displaced atoms in a supercell", "program": "VASP 6.6.1, with our DFT code for the Born charges, the electronic permittivity and the expansion's effect on the gap; UPET 0.3.1 for the learned potentials; phonopy 4.13.0 to test the phonons; and our own scripts for the force constants, the longest polar waves, Fröhlich's estimate and the expansion", "known_error": "In our tests on tetrahedral group IV, III–V and II–VI semiconductors, 12 slopes near 300 K were typically 12% off measurement, mostly too gentle, and 15 zero-point shifts 40% off (most against the values in Miglio et al., arXiv:2011.12765), mostly too large in size, but other crystals may err far more: in LiH the method missed nearly all of the gap's measured fall from 0 to 300 K."}, "notes": ["The thermal expansion is by the quasi-harmonic approximation to first order, in the learned potential PET-OMAD, on a structure that the potential relaxed and DFT didn't. Its strains are put on the cell that is given, and DFT gives their effect on the gap.", "That expansion may be far off, as the learned potential that gives it has no dispersion, which layers, chains and molecules need.", "The phonons were calculated in one supercell, of 108 atoms and with one wave vector for its electrons, and interpolated to a mesh of 42×42×38, with a correction for longer polar waves.", "Each shift, and each change of the cell, is from the static crystal, whose atoms are at rest. A band edge's shift is positive upward in energy. The edges' wave vectors are the ground state's, and a real or warm crystal may order its valleys otherwise. Excitons, spin–orbit coupling and the phonons' anharmonicity are left out.", "In our tests on layered HfS₂ and MoSe₂, the gap's fall from 0 to 300 K at a fixed lattice was a fifth and a half of the measured one (PMC9502516 and PMC8978178), and the expansion made both misses larger.", "Fröhlich's binding, αħω, is what the field of the polar phonons alone would give a carrier at its band edge, and is only for comparison. Its mass is the square of the mean of √m over directions and over the edge's bands, a polar phonon's energy from the edge.", "A band edge's k is in the reciprocal vectors of the cell that is given.", "The remaining notes are on the crystal's structure and ground state.", "In a compound of low-spin Fe, Co or Ni without moments, the gap in r²SCAN+U+rVV10 can be too wide as well as too narrow."], "caution": "Some of these results are doubtful; see the notes after them.", "values": {"slope_at_300_K_meV_per_K": null, "zero_point_shift_meV": null, "shift_at_300_K_meV": null}, "structure": {"cell": {"a": 2.77, "c": 4.35}, "sites": [["Ni", "1a", 0, 0, 0], ["O", "2d", "1/3", "2/3", 0.2171]], "relaxed_in": "r²SCAN+U+rVV10 (U = 2.4 eV on Ni)", "starting_structure": "a calculated one from the Materials Project"}, "ground_state": {"method": "r²SCAN+U+rVV10", "program": "our DFT code", "energy_above_hull_meV_per_atom": 156, "band_gap_eV": 1.49, "magnetic_order": "none"}, "notes_on_the_results": {"notes": ["No value is given.", "This calculation leaves out the ground state's Hubbard correction, without which the levels can come in another order.", "One of its band edges lies at another wave vector than the ground state's, so the state that is shifted there may be the edge neither with that correction nor without it.", "The run's numbers follow all the same, and may be far off.", "At a fixed lattice, zero-point motion moves the valence edge (at a point near k = (0.04, 0.16, 0.1)) by +79 meV and the conduction edge (at a point near k = (0, 0.29, 0.32)) by −62, and so the gap by −141.", "At 300 K these are +98, −79 and −177 meV.", "For comparison, the long-range field of polar phonons alone would bind a hole by an amount that can't be said, since its band is flat or falls in some direction, and an electron by 19 meV (α = 0.23, with ⟨√m⟩² = 0.89 electron masses).", "That is Fröhlich's αħω, with ε∞ = 10.5, ε₀ = 13.3 and a mean polar phonon of 83 meV.", "The phonons' mean energy is 59 meV.", "The atoms' root mean square displacements along one axis at 0 and 300 K are, in pm: O 4.9 and 7.7; Ni 3.4 and 6.7.", "The expansion changes the volume by +0.67% at 0 K and +0.54% at 300 K, by which temperature it has changed a by +0.39% and c by −0.24%.", "That would move the gap by −22 meV at 0 K and −37 meV at 300 K, with a slope of −0.079 meV/K.", "At a fixed lattice, the gap changes by −0.242 meV/K near 300 K.", "With that expansion, which is itself unsure, the gap's shifts at 0 and 300 K would be −162 and −214 meV, with a slope of −0.322 meV/K.", "None of these shifts is settled.", "Halving that mesh moves the shifts at 0 and 300 K by 1 and 0 meV, and the slope by 0.00 meV/K.", "In the calculation of the vibrations the valence edge lies elsewhere, 0.12 eV further into the gap, which makes that edge's shift less sure.", "The valence band is flat, or curves towards the gap, in some direction, so its Fröhlich coupling isn't given, and nothing here shows whether a hole would trap itself, which this theory leaves out.", "In VASP's runs for the vibrations, the gap between the wave vectors of the ground state's edges is 1.33 eV before any shift.", "The vibrations are calculated without rVV10 or Hubbard's correction, in the cell that was relaxed with those.", "The modes that slide and bend the layers are therefore rough, and so is the slope, which they feed."]}, "run_times": {"this_property": ["Our DFT code, r²SCAN single point (3 atoms, 600 k-points): 6 s on 4 vCPUs (Intel Xeon).", "Our DFT code, r²SCAN DFPT permittivity and Born charges with their ground state (3 atoms, 600 k-points, further k-points of its own for the field's response): 19 s on 4 vCPUs (Intel Xeon).", "The learned potential PET-OMAD, relaxation, and quasi-harmonic phonons in supercells (3-atom unit cell): 63 s on 4 vCPUs (AMD EPYC).", "Our DFT code, r²SCAN+U+rVV10 single point, 4 runs (3 atoms, 1,521 k-points): 5 to 6 s each on 4 vCPUs (AMD EPYC), summing to 23 s.", "Our DFT code, r²SCAN+U+rVV10 single point with band energies, 5 runs (3 atoms, 1,521 k-points): from 6 s to 8 s (both of those: bands at 104 k-points) on 4 vCPUs (AMD EPYC), summing to 33 s."]}}